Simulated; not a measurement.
{"material": "amorphous Hf₈₉Al₁₁ oxynitride with 5% N", "nominal_atomic_percent": {"Al": 3.8, "Hf": 30.72, "N": 3.27, "O": 62.21}, "how_its_cells_were_made": "The learned potential PET-MAD-S 1.6 cooled 6 melts of about 100 atoms (starting temperature 4100 to 4500 K) at 90 to 290 K/ps, with its pressure corrected to DFT's, to 45% of their starting temperature, and then to 300 K in a few ps. VASP, in r²SCAN+rVV10 without spin, then relaxed each glass's atoms and volume at 0 K. Springs kept the hot anions from pairing. So fast a quench leaves more disorder than a real glass has, and the composition may really crystallise or unmix.", "cell": "Number 4 of 6. One cell's values scatter about the glass's.", "atoms_in_the_cell": {"Al": 3, "Hf": 31, "N": 3, "O": 62}, "structure": {"method": "A learned potential's quench, last relaxed in r²SCAN+rVV10 by our DFT code.", "cubic_cell_side_angstrom": 10.628, "positions_angstrom": {"Al": [[6.42, 4.38, 2.27], [7.28, 6.92, 8.54], [1.09, 8.66, 6.69]], "Hf": [[1.99, 7.37, 1.15], [8.63, 2.16, 8.67], [9.78, 5.22, 6.48], [9.68, 0.47, 5.16], [3.11, 3.45, 0.92], [3.39, 5.72, 3.55], [0.34, 7.44, 3.87], [10.44, 2.59, 0.73], [1.63, 3.12, 4.34], [6.29, 5.9, 5.19], [4.22, 8.56, 8.42], [3.38, 0.84, 6.73], [7.29, 9.63, 10.06], [7.23, 2.87, 6.04], [9.17, 3.56, 3.52], [8.62, 8.05, 6.1], [6.52, 10.39, 6.75], [1.3, 0.16, 9.46], [7.92, 5.07, 0.13], [7.66, 9.17, 3.23], [2.73, 5.96, 6.85], [3.47, 8.66, 4.97], [5.15, 3.97, 8.24], [4.68, 9.26, 1.97], [1.57, 3.29, 8.63], [4.69, 1.58, 3.58], [4.46, 0.96, 9.84], [10.14, 9.64, 1.5], [7.03, 1.46, 1.48], [4.82, 6.2, 10.47], [10.49, 7.79, 9.31]], "N": [[3.25, 10.24, 9.01], [4.75, 9.32, 6.55], [1.8, 7.41, 5.34]], "O": [[1.32, 3.85, 0.02], [5.66, 4.26, 6.3], [1.13, 9.02, 10.61], [6.05, 7.87, 9.56], [8.0, 10.13, 1.38], [8.48, 2.06, 4.65], [8.26, 4.81, 2.2], [8.69, 6.61, 9.63], [0.4, 9.57, 8.14], [2.56, 4.75, 5.14], [6.51, 5.34, 9.2], [3.28, 1.95, 5.05], [4.34, 1.72, 1.42], [8.84, 2.19, 1.94], [7.14, 7.61, 4.65], [9.12, 3.63, 10.14], [10.2, 7.22, 7.35], [7.72, 8.7, 7.85], [9.53, 6.57, 4.96], [4.35, 4.14, 10.16], [1.39, 6.13, 2.8], [10.62, 1.89, 9.24], [3.62, 7.73, 3.03], [2.64, 1.92, 10.11], [6.18, 0.21, 2.99], [0.43, 0.7, 0.79], [0.48, 3.19, 2.59], [3.81, 8.03, 0.33], [3.16, 4.1, 7.72], [8.96, 3.55, 7.15], [5.41, 5.26, 3.48], [7.76, 1.04, 10.1], [6.24, 5.8, 1.11], [2.24, 9.94, 6.02], [4.29, 6.32, 8.35], [6.22, 8.24, 2.21], [5.79, 1.33, 5.68], [8.38, 0.95, 7.03], [2.34, 7.8, 7.84], [1.12, 8.74, 2.47], [4.33, 6.66, 5.45], [6.8, 2.81, 8.12], [0.84, 6.51, 10.45], [7.83, 9.82, 5.25], [9.26, 9.07, 10.27], [5.6, 10.35, 0.47], [0.86, 4.91, 7.54], [10.57, 4.19, 4.91], [3.22, 3.53, 2.97], [6.67, 3.35, 0.72], [7.67, 6.28, 6.91], [1.78, 1.56, 7.62], [10.32, 9.11, 5.53], [6.28, 2.79, 3.15], [7.82, 4.5, 4.88], [0.63, 1.55, 5.0], [3.86, 10.24, 3.63], [9.52, 10.51, 3.3], [5.95, 10.44, 8.68], [3.38, 5.61, 1.3], [4.48, 1.97, 8.11], [9.25, 8.06, 2.64]]}}, "density": {"method": "The volume that VASP's r²SCAN+rVV10 gave after the learned potential's quench.", "known_error": "It was 4% from the measured density (root mean square) in 45 oxide glasses and dense films.", "g_per_cm3": 9.2}, "thermal_conductivity": {"method": "Calculated by the harmonic theory of Allen and Feldman, in r²SCAN+rVV10 without spin, by our plane-wave PAW DFT code. That relaxed the cell's atoms again at its volume, to 0.003 eV/Å, and found its force constants by perturbation theory, at 500 eV and Γ. They were interpolated to 4×4×4 wavevectors, with the long-ranged forces of the Born charges. A mode's diffusivity sums its couplings to the others by the heat flux, and we gave that sum's delta function a Gaussian's standard deviation of 1.2 meV, which is four spacings of the lower half of the modes. The modes have Bose–Einstein statistics, and the structure is frozen at every temperature. Anharmonicity, the long free paths of sound waves, any electrons' heat and a film's interfaces are left out.", "known_error": "It usually reads low, and it failed its check on films. For about 55 bulk oxide glasses at room temperature, it gave a median 0.8 of the measured value, and 0.65 to 1.1 for eight in ten. About a quarter of those were measured as diffusivities, which we multiplied by our own heat capacities. For 19 oxide and nitride films the median was 0.8 too, but that range was 0.5 to 1.6, and it predicted the changes between one laboratory's films no better than assuming none. In–Zn and In–Ga–Zn oxides read 0.45 to 0.75, and no oxide of Hf or Zr could be checked. Other temperatures are nearly unchecked, and the cold values can be much lower still, as Si₃N₄'s was at 100 K.", "at_300_k_w_per_m_k": 0.839, "along_x_y_and_z_at_300_k_w_per_m_k": [0.833, 0.823, 0.86], "by_temperature_w_per_m_k": {"100 K": 0.404, "150 K": 0.56, "200 K": 0.681, "250 K": 0.772, "300 K": 0.839, "400 K": 0.923, "500 K": 0.97, "600 K": 0.999}}, "dielectric_response": {"method": "Perturbation theory in r²SCAN+rVV10 by our DFT code, on a shifted 2×2×2 mesh, with the ions' part from the harmonic modes at Γ. One soft mode can dominate that part in a cell.", "known_error": "These weren't themselves checked against measurements. In 356 oxide cells both constants were a median 2% above those of a method in VASP, whose static constant erred by about 25% against measured oxides. That one was 1.6 to 1.8 times too high for five of nine films with much La or Zr, and only 0.4 to 0.6 of the four highest measured constants, those of Nb₂O₅, SrTa₂O₆, LaLuO₃ and a bismuth borate.", "electronic_dielectric_constant": 4.43, "static_dielectric_constant": 18.6, "mean_born_charges_e": {"Al": 3.01, "Hf": 4.93, "N": -2.99, "O": -2.47}}, "notes_on_the_results": {"remarks": ["1 of the 6 melts showed Bragg peaks at first, and ended amorphous only when cooled again, faster."]}, "run_times": ["r²SCAN+rVV10 relaxation, perturbation theory with a field and Allen–Feldman sums in our DFT code (99 atoms): 824 s on 16 vCPUs (AMD EPYC)."]}